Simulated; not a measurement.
{"formula": "MnCl3F4", "space_group": "P-1", "property": "Bader charges", "method": {"name": "r²SCAN+rVV10, with Bader's analysis of the density", "program": "our DFT code", "known_error": "In our tests on over 100 crystals, our DFT code's and VASP's mean charges of an element differed by 0.01 e in the median, and by about 0.3 e at most, in perchlorates, where our DFT code's match a calculation with all the electrons."}, "notes": ["Sites are numbered by element in the order of the structure's list, and are given only where an element's atoms differ by 0.05 e or more.", "A Bader charge is not an oxidation state: in a salt it's usually smaller, and in an alloy it also counts how the atoms share the space.", "Our own script averages the atoms' charges, and gives any maximum of the density on a bond between two like atoms of a non-metal or metalloid to those atoms.", "Electrons between the atoms, as in an electride, count as an atom's unless the density has a maximum there.", "The remaining notes are on the crystal's structure and ground state.", "Without a U, r²SCAN+rVV10 can turn an insulating oxide or halide with moments into a metal.", "r²SCAN+rVV10 can give a metal moments that are too large, or that the real one lacks, and can choose the wrong order."], "caution": "The crystal's structure or ground state is in some doubt; see the notes after the results.", "values": {"mean_charges_e": {"Mn": 2.17, "Cl": 0.09, "F": -0.61}, "charges_of_unlike_sites_e": {"F1": -0.66, "F2": -0.57, "F3": -0.56, "F4": -0.65}, "mean_basin_volumes_Å3": {"Mn": 6.6, "Cl": 27.0, "F": 14.5}}, "structure": {"cell": {"a": 3.768, "b": 8.927, "c": 9.462, "alpha": 113.82, "beta": 93.2, "gamma": 89.15}, "sites": [["Mn", "2i", 0.0158, 0.1064, 0.1702], ["Cl", "2i", 0.5743, 0.6186, 0.3967], ["Cl", "2i", 0.6195, 0.1884, 0.6328], ["Cl", "2i", 0.6063, 0.5985, -0.0042], ["F", "2i", -0.0055, 0.1203, -0.0276], ["F", "2i", 0.0412, 1.0587, 0.3306], ["F", "2i", 0.0198, 0.3165, 0.2704], ["F", "2i", 0.485, 0.9006, 0.8401]], "relaxed_in": "r²SCAN+rVV10", "starting_structure": "a calculated one from the Alexandria database"}, "ground_state": {"method": "r²SCAN+rVV10", "program": "our DFT code", "energy_above_hull_meV_per_atom": 28, "magnetic_order": "antiferromagnetic"}, "notes_on_the_results": {"notes": ["The remaining notes are on the crystal's structure and ground state.", "The crystal's relaxation moved far from the starting structure."]}, "run_times": {"this_property": ["Our DFT code, r²SCAN+rVV10 single point with Bader charges (32 atoms, 160 k-points, spin-polarised): 8.1 min on 16 vCPUs (Intel Xeon)."]}}